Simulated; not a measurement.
{"formula": "Y2PdGe3", "space_group": "Fmmm", "property": "orbital make-up of the electronic states", "method": {"name": "r²SCAN, with Löwdin's projections of the states", "program": "our DFT code", "known_error": "In our tests on 61 crystals, our DFT code and VASP agreed within 0.05 eV on a centre and 1 point on a share nine times in ten, but another choice of orbitals often changes a share by 10 to 60% of itself, and typically moves a centre by 0.1 eV, or by 0.3 for an early metal's d and 0.7 for a metal's p."}, "notes": ["Our DFT code projects the states on free atoms' orbitals, made orthogonal by Löwdin's method, and our own script averages over energy, so counts and shares are approximate.", "A shell's centre is the mean energy of the middle 80% of its filled states, over all its element's atoms, and its marks are the means around their 10% and 90% points. Its count includes its share of the bonds, so a formally empty shell has one too.", "Energies are from the Fermi level, and states are counted down to −12 eV, or −17 for Y 4d, Ge 4s and Ge 4p. A shell may have gaps between its marks, so its centre is a mean and needn't be a level. Weight in a distant band can pull a mark far out, and the centre too.", "Densities of states are of both spins, and are converged to about 5%, except beside narrow peaks and in dips. Those at the Fermi level are averaged over about 0.1 eV, so beside a steep edge they take in its tail.", "The rest of the states lies in shells that aren't named, such as most elements' outer s, or in no orbital, as between the atoms. Most metals' empty p shells aren't projected on, so their neighbours' counts and shares take in part of that weight.", "The d shell of Y is wide enough to take in part of the neighbours' states, so its weight in the filled states and at the Fermi level can be too high."], "structure": {"cell": {"a": 8.15, "b": 8.379, "c": 14.51}, "sites": [["Y", "8f", 0.25, 0.25, 0.25], ["Y", "8g", 0.246, 0, 0], ["Pd", "8i", 0, 0, 0.3329], ["Ge", "8i", 0, 0, 0.1673], ["Ge", "16m", 0, 0.2468, 0.4162]], "relaxed_in": "r²SCAN", "starting_structure": "a calculated one from the Alexandria database"}, "values": {"filled_shells": {"Y 4d": {"electrons_per_atom": 2.0, "centre_eV": -2.61, "lower_mark_eV": -8.1, "upper_mark_eV": -0.3}, "Pd 4d": {"electrons_per_atom": 9.3, "centre_eV": -3.87, "lower_mark_eV": -5.3, "upper_mark_eV": -2.2}, "Ge 4s": {"electrons_per_atom": 1.3, "centre_eV": -9.49, "lower_mark_eV": -11.8, "upper_mark_eV": -4.5}, "Ge 4p": {"electrons_per_atom": 3.0, "centre_eV": -3.54, "lower_mark_eV": -7.6, "upper_mark_eV": -1.1}}, "states_at_the_fermi_level_per_eV_per_atom": 0.44, "mean_states_per_eV_per_atom_in_ranges_from_the_fermi_level": {"−1.5 to 0 eV": 0.39, "−0.3 to 0 eV": 0.41, "0 to 0.3 eV": 0.36, "0 to 1.5 eV": 0.38}, "shares_at_the_fermi_level_percent": {"Y 4d": 62, "Ge 4p": 21, "Pd 4d": 8, "Ge 4s": 2, "the rest": 7}, "states_at_the_fermi_level_per_eV_per_atom_of_its_element": {"Y 4d": 0.82, "Pd 4d": 0.21, "Ge 4s": 0.018, "Ge 4p": 0.18}}, "ground_state": {"method": "r²SCAN", "program": "our DFT code", "energy_above_hull_meV_per_atom": 2, "magnetic_order": "none"}, "notes_on_the_results": {"notes": ["Within 1.5 eV of the Fermi level the density of states, per eV and atom and averaged over about 0.1 eV, is highest (0.67) at +1.40 eV. Within 1.5 eV of the Fermi level it is lowest (0.21) at −0.50 eV."]}, "run_times": {"this_property": ["Our DFT code, r²SCAN single point with density of states (12 atoms, 7×7×7 k-mesh, 12×12×12 k-mesh for the density of states): 28 s on 16 vCPUs (AMD EPYC)."]}}